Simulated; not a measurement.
{"formula": "NiPtTe4", "space_group": "P2/m", "property": "Bader charges", "method": {"name": "r²SCAN+rVV10, with Bader's analysis of the density", "program": "our DFT code", "known_error": "In our tests on over 100 crystals, our DFT code's and VASP's mean charges of an element differed by 0.01 e in the median, and by about 0.3 e at most, in perchlorates, where our DFT code's match a calculation with all the electrons."}, "notes": ["Sites are numbered by element in the order of the structure's list, and are given only where an element's atoms differ by 0.05 e or more.", "A Bader charge is not an oxidation state: in a salt it's usually smaller, and in an alloy it also counts how the atoms share the space.", "Our own script averages the atoms' charges, and gives any maximum of the density on a bond between two like atoms of a non-metal or metalloid to those atoms.", "Electrons between the atoms, as in an electride, count as an atom's unless the density has a maximum there.", "The values leave out spin–orbit coupling."], "structure": {"cell": {"a": 5.285, "b": 3.946, "c": 6.851, "beta": 90.54}, "sites": [["Ni", "1a", 0, 0, 0], ["Pt", "1f", 0, 0.5, 0.5], ["Te", "2m", 0.2602, 0, 0.3276], ["Te", "2n", 0.2453, 0.5, 0.8448]], "relaxed_in": "r²SCAN+rVV10", "starting_structure": "a calculated one from the Alexandria database"}, "values": {"mean_charges_e": {"Ni": 0.09, "Pt": -0.46, "Te": 0.09}, "charges_of_unlike_sites_e": {"Te1": 0.14, "Te2": 0.04}, "mean_basin_volumes_Å3": {"Ni": 12.8, "Pt": 20.7, "Te": 27.3}}, "ground_state": {"method": "r²SCAN+rVV10", "program": "our DFT code", "energy_above_hull_meV_per_atom": 10, "magnetic_order": "none"}, "run_times": {"this_property": ["Our DFT code, r²SCAN+rVV10 single point with Bader charges (6 atoms, 640 k-points): 14 s on 16 vCPUs (AMD EPYC)."]}}